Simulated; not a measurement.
{"formula": "Cs2SnS3", "space_group": "C2/m", "property": "Bader charges", "method": {"name": "r²SCAN+rVV10, with Bader's analysis of the density", "program": "our DFT code", "known_error": "In our tests on over 100 crystals, our DFT code's and VASP's mean charges of an element differed by 0.01 e in the median, and by about 0.3 e at most, in perchlorates, where our DFT code's match a calculation with all the electrons."}, "notes": ["Sites are numbered by element in the order of the structure's list, and are given only where an element's atoms differ by 0.05 e or more.", "A Bader charge is not an oxidation state: in a salt it's usually smaller, and in an alloy it also counts how the atoms share the space.", "Our own script averages the atoms' charges, and gives any maximum of the density on a bond between two like atoms of a non-metal or metalloid to those atoms.", "The values leave out spin–orbit coupling.", "The remaining notes are on the crystal's structure and ground state.", "The gap in r²SCAN+rVV10 is typically 20 to 30% too narrow, by our tests."], "values": {"mean_charges_e": {"Cs": 0.82, "Sn": 1.55, "S": -1.06}, "charges_of_unlike_sites_e": {"S1": -1.02, "S2": -1.1, "S3": -1.08}, "mean_basin_volumes_Å3": {"Cs": 39.8, "Sn": 19.0, "S": 38.2}}, "structure": {"cell": {"a": 14.172, "b": 7.244, "c": 10.157, "beta": 124.76}, "sites": [["Cs", "4i", 0.0808, 0, 0.3609], ["Cs", "4i", 0.307, 0, 0.1848], ["Sn", "4i", 0.3787, 0, 0.811], ["S", "4g", 0, 0.25, 0], ["S", "4i", 0.1995, 0, 0.7726], ["S", "4i", 0.3862, 0, 0.5869]], "relaxed_in": "r²SCAN+rVV10", "starting_structure": "a calculated one, made by putting other elements into a structure from the Materials Project or the Crystallography Open Database and relaxing it with the learned potential PET-OMat"}, "ground_state": {"method": "r²SCAN+rVV10", "program": "our DFT code", "energy_above_hull_meV_per_atom": 0, "magnetic_order": "none"}, "run_times": {"this_property": ["Our DFT code, r²SCAN+rVV10 single point with Bader charges (12 atoms, 100 k-points): 19 s on 16 vCPUs (Intel Xeon)."]}}